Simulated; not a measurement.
{"material": "amorphous Si₆₈Ca₃₂ oxynitride with 18% N", "nominal_atomic_percent": {"Ca": 12.59, "N": 10.92, "O": 49.73, "Si": 26.76}, "how_its_cells_were_made": "The learned potential PET-MAD-S 1.6 cooled 6 melts of about 100 atoms (starting temperature 3700 to 4100 K) at 82 to 91 K/ps, with its pressure corrected to DFT's, to 45% of their starting temperature, and then to 300 K in a few ps. VASP, in r²SCAN+rVV10 without spin, then relaxed each glass's atoms and volume at 0 K. Springs kept the hot anions from pairing. So fast a quench leaves more disorder than a real glass has, and the composition may really crystallise or unmix.", "cell": "Number 2 of 6. One cell's values scatter about the glass's.", "atoms_in_the_cell": {"Ca": 13, "N": 12, "O": 51, "Si": 28}, "structure": {"method": "A learned potential's quench, last relaxed in r²SCAN+rVV10 by our DFT code.", "cubic_cell_side_angstrom": 11.136, "positions_angstrom": {"Ca": [[7.83, 2.21, 6.21], [7.63, 6.5, 10.89], [8.46, 5.17, 3.06], [3.83, 10.16, 2.07], [3.53, 4.28, 1.52], [0.02, 4.31, 1.2], [11.12, 7.54, 6.55], [0.57, 7.21, 9.58], [8.58, 8.95, 5.15], [5.1, 4.72, 9.32], [6.4, 2.09, 0.85], [3.16, 1.75, 6.33], [0.57, 10.71, 4.04]], "N": [[1.43, 10.78, 1.64], [7.35, 0.02, 5.3], [1.72, 2.52, 1.58], [9.54, 0.72, 3.63], [8.37, 10.42, 9.85], [0.92, 2.73, 8.05], [7.74, 9.69, 3.0], [10.02, 0.78, 8.03], [10.63, 9.17, 8.6], [2.51, 6.53, 5.37], [7.08, 7.7, 6.45], [0.18, 5.39, 7.94]], "O": [[4.98, 7.38, 4.73], [8.69, 3.32, 4.42], [2.19, 4.21, 3.53], [4.47, 7.26, 7.24], [7.07, 8.7, 0.28], [6.92, 1.3, 3.0], [4.74, 3.35, 7.3], [5.23, 0.63, 7.06], [10.24, 6.13, 2.15], [2.81, 5.3, 7.96], [3.06, 1.51, 8.83], [6.02, 2.85, 5.02], [11.05, 3.08, 3.37], [4.8, 0.66, 4.5], [8.89, 5.96, 7.36], [4.86, 2.67, 2.55], [5.42, 8.43, 2.12], [1.87, 7.76, 7.76], [8.88, 2.04, 10.23], [3.88, 3.35, 10.66], [6.65, 4.96, 6.39], [9.41, 3.37, 7.58], [6.21, 11.09, 0.57], [6.72, 6.15, 8.8], [4.24, 4.57, 5.03], [10.38, 10.09, 0.11], [6.94, 3.84, 10.5], [3.38, 0.83, 0.23], [1.95, 1.55, 4.3], [5.17, 6.0, 0.59], [5.39, 1.56, 9.67], [2.98, 8.95, 3.82], [7.58, 7.01, 2.14], [3.3, 7.93, 0.94], [0.93, 8.26, 0.44], [3.81, 6.42, 2.84], [10.83, 9.91, 6.05], [1.31, 0.07, 7.8], [5.08, 9.55, 5.99], [9.39, 4.7, 9.78], [1.86, 3.96, 6.05], [10.77, 8.96, 2.54], [1.75, 5.75, 0.47], [10.25, 7.35, 4.51], [10.58, 2.03, 5.72], [5.88, 10.2, 9.24], [8.9, 3.83, 1.06], [1.34, 7.1, 2.76], [7.4, 1.15, 8.26], [9.45, 7.7, 10.35], [0.99, 1.18, 10.41]], "Si": [[9.87, 2.26, 4.18], [0.32, 9.62, 1.18], [9.75, 4.88, 8.18], [10.95, 10.44, 7.59], [6.85, 10.12, 10.63], [5.74, 10.97, 5.65], [10.57, 2.24, 7.3], [1.77, 1.05, 0.77], [7.11, 8.54, 2.0], [8.5, 3.58, 10.66], [9.67, 9.26, 10.0], [5.91, 0.52, 8.53], [10.84, 7.34, 3.01], [7.96, 0.1, 3.63], [3.89, 1.84, 10.19], [2.93, 6.78, 7.11], [5.6, 1.92, 3.73], [1.51, 2.67, 3.24], [1.87, 7.16, 1.21], [5.38, 4.02, 6.02], [4.61, 7.13, 1.56], [1.45, 1.31, 8.88], [7.26, 6.28, 7.3], [8.74, 0.79, 9.17], [3.46, 7.47, 4.15], [1.45, 4.37, 7.61], [2.66, 4.87, 4.95], [5.48, 7.98, 6.14]]}}, "density": {"method": "The volume that VASP's r²SCAN+rVV10 gave after the learned potential's quench.", "known_error": "It was 4% from the measured density (root mean square) in 45 oxide glasses and dense films.", "g_per_cm3": 2.76}, "thermal_conductivity": {"method": "Calculated by the harmonic theory of Allen and Feldman, in r²SCAN+rVV10 without spin, by our plane-wave PAW DFT code. That relaxed the cell's atoms again at its volume, to 0.003 eV/Å, and found its force constants by perturbation theory, at 500 eV and Γ. They were interpolated to 4×4×4 wavevectors, with the long-ranged forces of the Born charges. A mode's diffusivity sums its couplings to the others by the heat flux, and we gave that sum's delta function a Gaussian's standard deviation of 1.3 meV, which is four spacings of the lower half of the modes. The modes have Bose–Einstein statistics, and the structure is frozen at every temperature. Anharmonicity, the long free paths of sound waves, any electrons' heat and a film's interfaces are left out.", "known_error": "It usually reads low, and it failed its check on films. For about 55 bulk oxide glasses at room temperature, it gave a median 0.8 of the measured value, and 0.65 to 1.1 for eight in ten. About a quarter of those were measured as diffusivities, which we multiplied by our own heat capacities. For 19 oxide and nitride films the median was 0.8 too, but that range was 0.5 to 1.6, and it predicted the changes between one laboratory's films no better than assuming none. In–Zn and In–Ga–Zn oxides read 0.45 to 0.75, and no oxide of Hf or Zr could be checked. Other temperatures are nearly unchecked, and the cold values can be much lower still, as Si₃N₄'s was at 100 K.", "at_300_k_w_per_m_k": 0.851, "along_x_y_and_z_at_300_k_w_per_m_k": [0.891, 0.847, 0.816], "by_temperature_w_per_m_k": {"100 K": 0.433, "150 K": 0.599, "200 K": 0.711, "250 K": 0.791, "300 K": 0.851, "400 K": 0.932, "500 K": 0.982, "600 K": 1.01}}, "dielectric_response": {"method": "Perturbation theory in r²SCAN+rVV10 by our DFT code, on a shifted 2×2×2 mesh, with the ions' part from the harmonic modes at Γ. One soft mode can dominate that part in a cell.", "known_error": "These weren't themselves checked against measurements. In 356 oxide cells both constants were a median 2% above those of a method in VASP, whose static constant erred by about 25% against measured oxides. That one was 1.6 to 1.8 times too high for five of nine films with much La or Zr, and only 0.4 to 0.6 of the four highest measured constants, those of Nb₂O₅, SrTa₂O₆, LaLuO₃ and a bismuth borate.", "electronic_dielectric_constant": 2.81, "static_dielectric_constant": 7.95, "mean_born_charges_e": {"Ca": 2.4, "N": -2.14, "O": -1.81, "Si": 3.1}}, "run_times": ["r²SCAN+rVV10 relaxation, perturbation theory with a field and Allen–Feldman sums in our DFT code (104 atoms): 441 s on 16 vCPUs (AMD EPYC)."]}